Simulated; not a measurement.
{"formula": "LuBiO3", "space_group": "Pnma", "property": "point defect", "of": {"defect": "Cl on O's site", "site": ["O", "8d", 0.1828, 0.5635, 0.669]}, "method": {"name": "r²SCAN supercell at one k-point, searched from several starting structures in PBEsol, corrected for its size, and set against HSE06's band edges", "program": "VASP 6.6.1, with our DFT code for the band edges and the permittivity, and pydefect 0.10.1 for the correction"}, "notes": ["Cl₂ and O₂ are taken as no richer than at 1000 K and 1 bar, and all else is at 0 K.", "Only the nearest neighbours are listed, so longer bonds may be left out. In such a compound of Bi, HSE06's gap may be too wide as well as too narrow, and the levels' depths err with it. The edges' error also passes into the formation energies of charged states, and of those with a shallow or localised carrier.", "The remaining notes are on the crystal's structure and ground state.", "With spin–orbit coupling a gap in r²SCAN is usually too narrow, so it needn't be nearer the real one than the gap without."], "caution": "Some of these results are doubtful; see the notes after them.", "values": {"host_band_gap_eV": 3.96, "stable_charges": [1], "further_charges_may_be_stable": true, "transition_levels": [], "formation_energy_with_fermi_level_at_valence_band_top_eV": {"+1": 0.73}, "formation_energy_with_fermi_level_in_mid_gap_eV": 2.71, "growth_for_these_energies": {"favours_the_defect": "most", "chemical_potentials_from_elements_at_0_K_eV": {"Cl": -2.68, "O": -2.14}, "in_equilibrium_with": ["the phases into which the crystal would decompose, in its place", "elemental Bi", "solid Bi₂O₃ from the Materials Project", "solid Lu₂O₃ from the Materials Project", "solid LuBi₂O₄Cl from the Materials Project"]}}, "structure": {"cell": {"a": 6.122, "b": 8.282, "c": 5.683}, "sites": [["Lu", "4a", 0, 0, 0], ["Bi", "4c", 0.0333, 0.25, 0.4878], ["O", "4c", 0.4538, 0.25, 0.639], ["O", "8d", 0.1828, 0.5635, 0.669]], "relaxed_in": "r²SCAN", "starting_structure": "a calculated one from the Open Quantum Materials Database"}, "ground_state": {"method": "r²SCAN", "program": "our DFT code", "energy_above_hull_meV_per_atom": 36, "magnetic_order": "none"}, "notes_on_the_results": {"notes": ["Charges from +1 to −1 were calculated, in a supercell of 80 atoms whose images lie 11.4 Å apart. There, at one mean-value k-point, away from Γ, VASP relaxed 13 defect structures with PBEsol, and then, with r²SCAN, the best at each charge that the defect held. A relaxation stops, often at its first step in the second functional, once it is predicted to gain under 4 meV more in the first or 8 meV in the second, and that gain is counted. One that runs out of steps may have up to 50 meV left. The size correction (after Kumagai and Oba) uses a static permittivity of 25 to 45 by axis. Of two sites it is on the one that is lowest at a charge of +1, by 0.51 eV in PBEsol. Its other charges were started only there, and on another site its levels may differ.", "Aligned by the mean electrostatic potential, HSE06's valence-band top lies 0.46 eV below r²SCAN's, and its conduction-band bottom 0.17 eV above r²SCAN's, whose gap is 3.33 eV with the supercell's settings. These values leave out spin–orbit coupling, which narrows the ground state's gap by 0.46 eV. Unless it is said below, a deep level stays put while those edges move, so its depth changes by that edge's shift.", "At a charge of +1, it has 2 Lu at 2.55 to 2.58 Å, 3 Bi at 2.74 to 3.01 Å and 2 O at 3.09 Å, where O had 3 Bi at 2.22 to 2.95 Å, 2 Lu at 2.24 Å and 2 O at 3.09 to 3.14 Å. At a charge of −1, it has 2 Lu at 2.53 to 2.58 Å and 3 Bi at 2.80 to 3.03 Å, where O had 3 Bi at 2.22 to 2.95 Å and 2 Lu at 2.24 Å, and one O atom has moved 1.1 Å off its site.", "These energies put the crystal 36 meV per atom above its competing phases of other formulas, so it is taken as level with them, which narrows the chemical potentials' range or fixes them.", "The following capture's numbers are only for information, and aren't settled, since the energy of one of its two charges isn't. At a charge of 0 the defect can capture a hole from the valence-band top, which frees 3.01 eV. The atoms then move, by 6.3 amu^½ Å in mass-weighted distance, and give 1.56 eV to phonons, so the emission peaks at 1.45 eV. Of that relaxation, 0.28 eV is the correction for the cell's size, mostly for the ions' polarisation beyond it. The motion and its forces are only those within the cell. By the forces that set off that motion, the phonons' mean energy is 32 meV, and so the Huang–Rhys factor is 48. That makes the band 0.53 eV wide at half its height in the cold, and 0.71 eV at 300 K. The two states' parabolas cross 0.34 eV up, which is the classical barrier to capture without light. Any error in HSE06's gap passes into these energies. This capture is at the level (+1/0), 3.01 eV above the valence-band top and 0.95 eV below the conduction-band bottom. That isn't among the levels above, since the state at a charge of 0 misses being stable by 0.03 eV where it comes nearest. In that state the electron traps itself. 57% of its orbital is on one Bi, with 10% on one O nearby. The Bi's 3 bonds to O, of 2.19 to 2.24 Å, change by between −0.02 and +0.53 Å, and its bond to Cl, of 2.96 Å, hardly changes. The Bi moves 0.22 Å relative to those neighbours.", "At a charge of −1 at least one starting structure didn't settle, or rearranged the whole cell, and is left out.", "At a charge of −1, but for the move of the conduction-band bottom to HSE06's, electrons are bound hardly more deeply than in the perfect crystal, if at all, and may lie on the host. So that charge isn't counted. Whether a charge more negative than +1 is stable isn't known, since that turns on an energy that this method can't give.", "These numbers aren't settled, and are only for information. With the Fermi level at the valence-band top, the formation energy came out at 3.74 eV at a charge of 0 and 6.69 eV at −1. Counted from the valence-band top, the runs put the level (+1/−1) at 2.98 eV.", "Another form of this crystal is 5 meV per atom lower, so this one may be unstable to a distortion that this supercell can't hold.", "The remaining notes are on the crystal's structure and ground state.", "Without spin–orbit coupling, a wide gap in r²SCAN of an oxide of Bi is typically within about 10% of the measured edge of absorption."], "on_the_method": {"known_error": "Twenty donors' levels were 0.15 eV from measured ones on average, but the seven deeper than 0.1 eV were 0.4 off and the worst 1.4; formation energies were 0.5 eV off for Schottky and Frenkel pairs, nearly all in halides, and a like calculation of neutral oxygen vacancies was 0.8 eV off."}}, "run_times": {"this_property": ["Our DFT code, r²SCAN single point (20 atoms, 36 k-points): 10 s on 4 vCPUs (AMD EPYC).", "Our DFT code, HSE06 single point with band energies (20 atoms, 24 k-points, bands at 3 k-points): 95 s on 16 vCPUs (AMD EPYC).", "Our DFT code, r²SCAN single point with band energies (20 atoms, 64 k-points, bands at 4 k-points): 17 s on 4 vCPUs (AMD EPYC).", "Our DFT code, r²SCAN DFPT Γ-point phonons, permittivity and Born charges with their ground state (20 atoms, 36 k-points, further k-points of its own for the field's response): 74 s on 16 vCPUs (AMD EPYC).", "pydefect, finite-size charge corrections, 20 runs: 2 to 3 s each on 4 vCPUs, summing to 49 s.", "Its runs, timed or not, include those on the perfect crystal, and any on an element, but not those behind its hull of competing phases."]}}